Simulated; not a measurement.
{"fragment": "CH", "formula": "CH", "covered_by": "Al(CH3)*, 6 in the cell, or 5.9 a nm²", "face": "RhAl(110)", "about": "Part of a network of reactions for the thermal atomic layer deposition of RhAl on itself. The slab was cut from the crystal at rev-vdW-DF2's lattice (a = 2.990 Å), and is 6.4 Å thick, with its lowest 50% of atoms held and Al and Rh outermost. In rev-vdW-DF2 it had the lowest surface energy of 8 endings of 5 low-index faces that aren't polar, each in its smallest cell, at chemical potentials midway between those of the film's equilibria with its two neighbouring solids. In rev-vdW-DF2's tests of this slab with Cl, CO and an adatom, a finer k-mesh than the energies' moved an energy of adsorption by up to 0.04 eV (2.3%), a wider cell (where the site was the same) by 0.009 eV (0.5%), and more held layers by 0.06 eV (3.7%), where the percentages are of those energies' mean size.", "method": "Plane-wave PAW DFT in our DFT code. rev-vdW-DF2 made the structures and vibrations, from starts that learned potentials proposed, and r²SCAN+rVV10, optB88-vdW and RPBE are single points on those structures. optB88-vdW is close kin to rev-vdW-DF2, so their agreement shows little. RPBE has no dispersion, so it binds large fragments too weakly, to the slab and to each other. A star marks what is adsorbed. Energies are electronic, with no zero-point energy unless they say so. PET-MAD ran with D3 dispersion. The slab is Al32Rh32, with its lowest 32 atoms held, in a cell of 1.01 nm² by 25 Å, with a dipole correction. Its k-mesh is 2×2 shifted for structures and 3×3 for energies, which are extrapolated from a Gaussian smearing of 0.2 eV. Each energy had a search for lower electronic states. rev-vdW-DF2's also tested for a magnet, and the other methods have spin only where it found one. In a bond or a structure the slab's atoms are marked (s) and the layer's (l), and z is from the slab's highest atom under the layer alone. Atoms count as bonded within 1.22 times the sum of their covalent radii plus 0.1 Å, and hollows of different stacking aren't told apart. Wavenumbers are with the slab held still, so by the reduced mass the stretch of a bond to one of its atoms is too low, by up to about half where that atom is much the lighter. The layer is held still too, so the stretch of a heavy atom's bond to one of its light atoms can be several times too low. The layer's copies are spectators, and whatever the equation names is added to them. Every structure has that same count, which stay whole on the slab but are arranged anew, and its energy is taken against the layer alone, as its own search arranged it, which needn't be the lowest way. What is added can squeeze the spectators into the rest of a small cell, which can cost more than on a wide face at this coverage. Only a metal atom that is added, bare or in a complex, may bond to spectators, and not if one of its ligands is their like. Any other bond to one counts as another species, and so as another step. Whether such a layer would form, or last at a process's temperature, isn't tested here.", "the_layer_alone_in_rev-vdW-DF2": {"copies_by_their_bonds": {"Al to 2 Al and 2 Rh": 6}}, "known_errors": ["Against 9 binding energies of H, O and small molecules on Ru, Rh and Ir, derived from measurements, the mean absolute error was 0.33 eV (29% of the mean size) in rev-vdW-DF2, 0.49 (43%) in r²SCAN+rVV10, 0.33 (29%) in optB88-vdW and 0.29 (25%) in RPBE. In rev-vdW-DF2, all of them were too strong. RPBE's error is mostly that of NH₃ and two alkanes, which it binds too weakly or not at all. In rev-vdW-DF2, 7 differences between them of over 0.2 eV (0.61 on average) were 25% off, and 100% had the right sign. So rev-vdW-DF2 missed our pass mark (0.2 eV and 25%, with differences under 50% off and 85% right in sign). Trends between faces are barely tested. No measured case had a halogen, a precursor or a large ligand, or was on Mo or a compound.", "That check is of clean faces. Among spectators only two values were checked, water's binding among O on Ru and CO's barrier to burning among O on Rh (with 0.44 of a layer, against the measured 0.5), and the mean absolute error was 0.18 eV (20% of the mean size) in rev-vdW-DF2, 0.33 (37%) in r²SCAN+rVV10, 0.18 (21%) in optB88-vdW and 0.27 (30%) in RPBE. These are too few for a pass.", "A lower arrangement may exist. A fragment that is no step's reactant has seldom had such a start.", "Of 161 random states and tops on covered faces, a search twice as long from another seed found one lower by over 0.1 eV for 29 (18%), by 1.12 eV at most, and only a higher one for 25. It found one for 1 of the 2 that had none.", "In 14 random cases with no spin in the narrower cells, VASP's r²SCAN+rVV10 gave the saddles' heights over their two ends within 0.008 eV of this program's on average (1.0% of their mean size), and 0.04 eV at worst."], "search": "The learned potential PET-MAD relaxed 72 starts, and then 32 changes to the lowest. Some were set aside, as it bonded to a spectator (36 starts); a spectator broke up (17 starts). Another learned potential relaxed the lowest again. DFT relaxed 3 of the proposed structures.", "reaction": "CH4(g) → CH* + 1.5 H2(g)", "its_energy_eV": {"covered": {"rev-vdW-DF2": 2.54, "r²SCAN+rVV10": 2.72, "optB88-vdW": 2.53, "RPBE": 3.08, "range": "0.55 eV, 20% of their mean size (0.19 eV without RPBE)", "signs": "agree"}, "clean": {"rev-vdW-DF2": 1.77, "r²SCAN+rVV10": 1.83, "optB88-vdW": 1.74, "RPBE": 2.19}}, "rise_from_the_clean_face_eV": {"rev-vdW-DF2": 0.78, "r²SCAN+rVV10": 0.89, "optB88-vdW": 0.8, "RPBE": 0.9, "range": "0.12 eV, 14% of their mean size (0.11 eV without RPBE)", "signs": "agree"}, "in_rev-vdW-DF2": {"bonded": "C to 1 Al and 2 Rh", "bonded_on_the_clean_face": "C to 2 Al and 2 Rh", "bonds_to_the_slab_Å": {"C1–Al(s)": [1.91], "C1–Rh(s)": [2.15, 2.15]}, "own_bonds_Å": {"C1–H2": 1.1}, "bader_charge_e": -1.06, "bader_charges_e": {"C1": -1.06, "H2": 0.01}, "work_function_eV": {"the_layer_alone": 3.98, "with_it": 3.95}, "wavenumbers_cm-1": "301 452 566 739 843 3021", "to_the_nearest_spectators_Å": ["C1–Al(l) 3.01", "C1–Al(l) 3.01", "C1–Al(l) 4.40"], "structure_Å": "C1 0.00 0.00 1.24; H2 0.15 -0.11 2.32; Al(s) -1.29 0.91 0.16; Rh(s) -0.10 -1.68 -0.11; Rh(s) 1.55 0.65 -0.11; Al(l) 2.34 1.79 1.85; Al(l) -0.91 -2.80 1.85; Al(l) -4.35 -0.32 1.82"}, "doubts": ["Some of these results are doubtful; see the notes after them."], "notes_on_the_results": {"doubts": ["In rev-vdW-DF2 1 of 3 starts of CH* didn't stay as they were. The lowest of those bonded to a spectator, or changed or pushed off one, 0.25 eV below the given state, which may be short-lived."]}, "run_times": ["a search for a fragment's layers with the learned potential PET-MAD (124 atoms): 4,062 s on 16 vCPUs (AMD EPYC).", "anneals by molecular dynamics, and relaxations with a learned potential, and not DFT (94 atoms): 53 s on one shared H100.", "relaxations with a learned potential, and not DFT, 2 runs (94 to 96 atoms): 1 to 2 s each on one shared H100.", "rev-vdW-DF2 relaxation of a slab in our DFT code, 8 runs (94 to 96 atoms): 70 to 261 s each on 16 vCPUs (AMD EPYC, Intel Xeon).", "rev-vdW-DF2 single point on a slab in our DFT code, with a search for lower electronic states, 3 runs (94 to 96 atoms): 23 to 240 s each on 16 vCPUs (AMD EPYC).", "a search for a fragment's poses with the learned potential PET-MAD (66 atoms): 52 s on 16 vCPUs (AMD EPYC).", "a search for a fragment's poses among spectators with the learned potential PET-MAD (96 atoms): 402 s on 16 vCPUs (AMD EPYC).", "r²SCAN+rVV10 single point on a slab in our DFT code, with a search for lower electronic states, 2 runs (94 to 96 atoms): 149 to 220 s each on 16 vCPUs (AMD EPYC, Intel Xeon).", "optB88-vdW single point on a slab in our DFT code, with a search for lower electronic states, 2 runs (94 to 96 atoms): 27 to 48 s each on 16 vCPUs (AMD EPYC).", "RPBE single point on a slab in our DFT code, with a search for lower electronic states, 2 runs (94 to 96 atoms): 39 to 44 s each on 16 vCPUs (AMD EPYC).", "rev-vdW-DF2 force constants of an adsorbate by finite differences in our DFT code (96 atoms): 286 s on 16 vCPUs (Intel Xeon)."]}